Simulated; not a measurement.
{"formula": "Ba3NiRuSbO9", "space_group": "P-3m1", "property": "electric field gradients and quadrupole couplings", "method": {"name": "r²SCAN+U (U = 2.4 eV on Ni)", "program": "our DFT code", "known_error": "In our tests on 74 crystals, none a known magnet or with a U, 83 quadrupole couplings lay typically 10% from the measured ones, but small ones can be far off, and in four salts with nearly degenerate d orbitals Fe's Mössbauer splittings were mostly 1.6 to 3 times too large."}, "notes": ["The gradients are for atoms at rest. Vzz is the tensor's principal value of largest size. A coupling is the size of eQVzz/h, for the isotope's tabulated quadrupole moment Q (Stone, IAEA, INDC(NDS)-0833, 2021). A site's number counts its element's sites in the structure's order.", "Spin–orbit coupling is left out, which can move the gradients at and beside Sb. In our tests it moved some heavy elements' by next to nothing, and Bi's in Bi₂Se₃ by over half.", "The remaining notes are on the crystal's structure and ground state.", "The magnetic orders were compared without spin–orbit coupling, which is strong on Ru, and can change which is lowest.", "r²SCAN+U can choose the wrong magnetic order, or give one to a crystal that really has none."], "caution": "Some of these results are doubtful; see the notes after them.", "structure": {"cell": {"a": 5.808, "c": 14.293}, "sites": [["Ba", "2c", 0, 0, 0.2498], ["Ba", "2d", "1/3", "2/3", 0.0865], ["Ba", "2d", "1/3", "2/3", 0.4081], ["Ni", "1a", 0, 0, 0], ["Ni", "1b", 0, 0, 0.5], ["Ru", "2d", "1/3", "2/3", 0.6485], ["Sb", "2d", "1/3", "2/3", 0.8445], ["O", "6i", 0.1711, 0.8289, 0.5812], ["O", "6i", 0.1686, 0.8314, 0.9146], ["O", "6i", 0.4827, 0.5173, 0.7464]], "relaxed_in": "r²SCAN+U (U = 2.4 eV on Ni)", "starting_structure": "a calculated one from the Materials Project"}, "values": {"sites": {"Ba1": {"Vzz_1e21_V_per_m2": -2.28, "asymmetry": 0.73, "isotope": "137Ba", "quadrupole_coupling_size_MHz": 13.0, "highest_NQR_line_MHz": 7.06}, "Ba2": {"Vzz_1e21_V_per_m2": 6.7, "asymmetry": 0.01, "isotope": "137Ba", "quadrupole_coupling_size_MHz": 38.3, "highest_NQR_line_MHz": 19.1}, "Ba3": {"Vzz_1e21_V_per_m2": 1.56, "asymmetry": 0.68, "isotope": "137Ba", "quadrupole_coupling_size_MHz": 8.92, "highest_NQR_line_MHz": 4.79}, "Ni1": {"Vzz_1e21_V_per_m2": -0.102, "asymmetry": 0.91, "isotope": "61Ni", "quadrupole_coupling_size_MHz": 0.399, "highest_NQR_line_MHz": 0.225}, "Ni2": {"Vzz_1e21_V_per_m2": -1.09, "asymmetry": 0.67, "isotope": "61Ni", "quadrupole_coupling_size_MHz": 4.28, "highest_NQR_line_MHz": 2.29}, "Ru": {"Vzz_1e21_V_per_m2": -0.84, "asymmetry": 0.35, "isotope": "101Ru", "quadrupole_coupling_size_MHz": 9.29, "highest_NQR_line_MHz": 2.72}, "Sb": {"Vzz_1e21_V_per_m2": 0.97, "asymmetry": 0.61, "Vzz_axis": "at 40° to its shortest bond (to O)", "isotope": "121Sb", "quadrupole_coupling_size_MHz": 12.8, "highest_NQR_line_MHz": 3.61}, "O1": {"Vzz_1e21_V_per_m2": 8.39, "asymmetry": 0.02, "isotope": "17O", "quadrupole_coupling_size_MHz": 5.19, "highest_NQR_line_MHz": 1.56}, "O2": {"Vzz_1e21_V_per_m2": 10.4, "asymmetry": 0.01, "isotope": "17O", "quadrupole_coupling_size_MHz": 6.43, "highest_NQR_line_MHz": 1.93}, "O3": {"Vzz_1e21_V_per_m2": -7.73, "asymmetry": 0.37, "isotope": "17O", "quadrupole_coupling_size_MHz": 4.79, "highest_NQR_line_MHz": 1.4}}}, "ground_state": {"method": "r²SCAN+U", "program": "our DFT code", "energy_above_hull_meV_per_atom": 0, "magnetic_order": "antiferromagnetic"}, "notes_on_the_results": {"notes": ["By Löwdin's projections, Sb's p orbital along the axis of Vzz holds 0.61 electrons, and the two across it 0.61 each on average. These counts move charge from anions to cations, so they compare only between sites with like neighbours, and to about 0.03 electron. In our tests an imbalance of under 0.2 electron followed the gradient poorly.", "The gradient at Ni1 and Ni2 is less sure than the known error says. In our repeats of gradients over 0.3 × 10²¹ V/m² that passed our other checks, our DFT code's and VASP's sizes differed by over a quarter at 17 of 48 sites of Ni and 12 of 44 of Ir, against 4% of all others.", "The gradients are those of the magnetic state, whose order, uneven filling of the orbitals or slight distortion can give a site a gradient or an asymmetry that the structure's symmetry forbids. Where it makes a site's atoms differ, the largest is given. Vzz runs from +8.13 to +8.39 at O1. An NQR line leaves out the hyperfine field of that order, which would split it.", "Where the asymmetry is near 1, Vzz's sign and axis say little.", "The remaining notes are on the crystal's structure and ground state.", "In its magnetic order, a distortion shifts atoms by up to 0.09 Å, which is averaged out in the structure that is given.", "The crystal has moments on Ru, which has no U, and in our tests on such compounds the gap in r²SCAN+U was typically a third of HSE06's."]}, "run_times": {"this_property": ["Our DFT code, r²SCAN+U single point with electric field gradients (60 atoms, 72 k-points, spin-polarised): 4.6 min on 16 vCPUs (AMD EPYC).", "Our DFT code, r²SCAN+U single point (60 atoms, 72 k-points, spin-polarised): 8.6 min on 16 vCPUs (AMD EPYC).", "Together these used 3.5 vCPU-hours."]}}